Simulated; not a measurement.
{"formula": "SrCaAg2P2", "space_group": "P-3m1", "property": "effective masses", "method": {"name": "r²SCAN without spin–orbit coupling or phonons, as the bare bands' conductivity masses, averaged over each edge's carriers at 300 K", "program": "The DFT code and BoltzTraP2 26.3.1", "known_error": "In our tests against HSE06 with spin–orbit coupling, r²SCAN's mean masses were 8% off for the electrons of 12 semiconductors and 13% off for the holes of nine, which were mostly too light."}, "notes": ["A carrier's mass is the harmonic mean over directions.", "The distance to the next band is the least at one k-point, among the states within 0.1 eV of the edge.", "Spin–orbit coupling splits a degenerate valence top, and can make the holes' density-of-states mass lighter."], "caution": "Some of these results are doubtful; see the notes after them.", "structure": {"cell": {"a": 4.366, "c": 8.008}, "sites": [["Sr", "1a", 0, 0, 0], ["Ca", "1b", 0, 0, 0.5], ["Ag", "2d", "1/3", "2/3", 0.2678], ["P", "2d", "1/3", "2/3", 0.7399]], "relaxed_in": "r²SCAN", "starting_structure": "a calculated one from the Open Quantum Materials Database"}, "values": {"electron_mass_mₑ": 0.66, "electron_masses_by_direction_mₑ": {"in the ab plane": 0.49, "along c": 2.4}, "electron_density_of_states_mass_mₑ": 3.0, "effective_density_of_conduction_states_at_300_K_per_cm3": 1.3e+20, "conduction_bottom_at": "M", "distance_to_the_next_conduction_band_eV": 0.1, "hole_mass_mₑ": 0.19, "hole_masses_by_direction_mₑ": {"in the ab plane": 0.13, "along c": 0.86}, "hole_density_of_states_mass_mₑ": 0.37, "effective_density_of_valence_states_at_300_K_per_cm3": 5.8e+18, "valence_top_at": "Γ", "distance_to_the_next_valence_band_eV": 0.0}, "ground_state": {"method": "r²SCAN", "program": "dft", "energy_above_hull_meV_per_atom": 11, "magnetic_order": "none"}, "notes_on_the_results": {"notes": ["Two bands meet at the valence top.", "HSE06 puts the conduction bottom at L, so the electrons' masses may differ from these.", "With spin–orbit coupling the conduction bottom is at L, so the electrons' masses may differ from these.", "The remaining notes are on the crystal's structure and ground state.", "At its size, the gap in r²SCAN is typically 20 to 40% too narrow, by our tests, and can be under half the real one."]}, "run_times": {"this_property": ["r²SCAN single point with band energies, 4 runs (6 atoms, 196 k-points): from 11 s (bands at 54 k-points) to 17 s (bands at 253 k-points) on 4 vCPUs (AMD EPYC), summing to 59 s.", "r²SCAN single point with band energies, 2 runs (6 atoms, 196 k-points, bands at 320 k-points): 7 to 9 s each on 16 vCPUs (AMD EPYC).", "BoltzTraP2, band interpolation and Boltzmann transport (6 atoms, 4 bands, 780 irreducible k-points): 42 s on 4 vCPUs (AMD EPYC).", "Together these used 11 vCPU-minutes."]}}